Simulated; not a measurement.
{"formula": "TiNi14Zn", "space_group": "P4/mmm", "property": "magnetocrystalline anisotropy and orbital moments", "method": {"name": "r²SCAN with spin–orbit coupling, in the projected form, by second variation, summed by tetrahedra, without the spins' canting", "program": "dft", "known_error": "On 20 ferromagnetic metals in our tests, given their measured structures and orders, it had the measured easy direction for 16 and the anisotropy constant within a factor of two for 10, but another order can reverse its sign. r²SCAN has no unique form for spins that can tilt. On 60 random magnets with small cells, in the DFT code but with smearing, older PAW data and coarser k-meshes, the spin–orbit part in its multicollinear form, which we trust less, differed from the projected form's by a median of 21%, and had the other sign for 6."}, "notes": ["The anisotropy is for 0 K, and includes the dipolar energy. We haven't tested the orbital moments against measurements.", "An element's sites are numbered as they come in the structure.", "The remaining notes are on the crystal's structure and ground state.", "r²SCAN can give a metal moments that are too large, or that the real one lacks, and can choose the wrong order."], "caution": "Some of these results are doubtful; see the notes after them.", "structure": {"cell": {"a": 4.97, "c": 7.052}, "sites": [["Ti", "1a", 0, 0, 0], ["Ni", "1b", 0, 0, 0.5], ["Ni", "1d", 0.5, 0.5, 0.5], ["Ni", "2e", 0, 0.5, 0.5], ["Ni", "2f", 0, 0.5, 0], ["Ni", "8r", 0.2503, 0.2503, 0.2566], ["Zn", "1c", 0.5, 0.5, 0]], "relaxed_in": "r²SCAN", "starting_structure": "a calculated one from the Alexandria database"}, "values": {"anisotropy_constant_MJ_per_m3": -0.029, "anisotropy_energy_meV_per_magnetic_atom": -0.0026, "easy_plane_at_right_angles_to": "c", "direction_is_clear_of_the_k_point_error": false, "spin_magnetisation_T": 0.52, "orbital_moments_μB": {"spins along c": {"Ti": -0.006, "Ni1": 0.078, "Ni2": 0.078, "Ni3": 0.043, "Ni4": 0.016, "Ni5": 0.041}, "spins along a": {"Ti": -0.008, "Ni1": 0.079, "Ni2": 0.089, "Ni3": 0.047, "Ni4": 0.025, "Ni5": 0.036}}}, "ground_state": {"method": "r²SCAN", "program": "dft", "energy_above_hull_meV_per_atom": 38, "magnetic_order": "ferromagnetic"}, "notes_on_the_results": {"notes": ["Spin–orbit coupling is added to the collinear state by second variation. In r²SCAN the spin moments within atomic spheres are Ti −0.23, Ni1 0.98, Ni2 0.83, Ni3 0.75, Ni4 0.38, Ni5 0.61 μB. The magnetic atoms are taken to be those of Ni1, Ni2, Ni3 and Ni5.", "The spins come out lying in the plane at right angles to c. Along c they cost 0.0026 meV per magnetic atom more, so K = −0.0287 MJ/m³, to within about 0.0324 from the k-points and how they are summed. K is too near its error, so which direction is easier isn't settled.", "In meV per magnetic atom, the energy along a less that along c is made of +0.0050 from spin–orbit coupling in second variation with smearing, −0.0056 from removing the smearing and −0.0020 from the dipolar fields between the atoms (without a sample's shape). Half the change in each element's spin–orbit energy is Ti −0.0008, Ni +0.0064, Zn −0.0005. That splits what two elements cause together equally between them, and would add up to the first part if second order were exact. The shares leave out what removing the smearing adds, so they are at best a rough guide to which element causes the anisotropy.", "Orbital moments are means over a site's atoms, projected on orthogonalised (Löwdin) atomic orbitals, in second variation, and positive where parallel to the atom's spin.", "The anisotropy field 2|K|/M would be 0.138 T, but no field, magnetic hardness or energy product is given as a value, since K's sign isn't settled.", "The dipolar part is summed over the spin density of the run without spin–orbit coupling. It leaves out each atom's field on itself, taking an atom to be all the points that lie nearest to it.", "In its projected form, r²SCAN sees the spin density only along the direction that is being tested, so a tilt of the spins away from that direction has no exchange field. Symmetry lets the spins cant when they lie along some of these directions. The projected form leaves out the energy of that canting, which can exceed the whole anisotropy, and reverse its sign.", "By the DFT code's own check, the state without spin–orbit coupling may be unstable. No lower one was sought, and it could have another anisotropy.", "The finest k-mesh has 1,728 points. The directions' energies are summed on it by tetrahedra, which have no smearing but converge more slowly with the k-mesh. The density, the spin and orbital moments and the elements' shares have a Gaussian smearing of 0.1 eV. The PAW data and the cutoff, of 528 eV, are the defaults of the DFT code."]}, "run_times": {"this_property": ["r²SCAN single point (16 atoms, 216 k-points, spin-polarised): 85 s on 4 vCPUs (Intel Xeon).", "NumPy and SciPy, dipolar sum over the spin density: 18 s on 4 vCPUs (Intel Xeon).", "r²SCAN single point with force-theorem magnetic anisotropy, continued from the converged state (16 atoms, 216 k-points, 1,728-point k-mesh for the non-self-consistent bands, spin-polarised): 14 min on 4 vCPUs (Intel Xeon).", "Together these used 64 vCPU-minutes."]}}